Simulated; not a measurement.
{"property": "how strain changes a hop's barrier", "host": "bixbyite Sc2O3", "formula": "Sc2O3", "defect": "C on a site of O paired with a vacancy of O", "symbol": "C_O–v_O", "method": "Plane-wave PAW DFT, in a supercell of 160 sites with one k-point away from Γ, Gaussian smearing of 0.01 eV and no symmetry, at 0 K and without vibrations, dispersion or spin–orbit coupling. The starts are the lowest form and the highest saddle of the lowest path for long-range travel that a search with elastic bands had found in r²SCAN, without strain and with an older build. That path keeps the vacancy within 4.4 Å of the guest. r²SCAN relaxed the atoms to 0.005 eV/Å without strain, and to 0.01 at each strain of the series. The saddle, to twice those forces, came from a minimum-mode search that tested its curvature and order once but not its ends, and was mostly followed by relaxations across that mode and our own Newton steps along it. HSE06 and PBEsol each moved the atoms again, without strain. Each method has its own lattice and elastic constants, and its cutoff's middle is 570 eV in r²SCAN, 510 eV in HSE06 and 510 eV in PBEsol. Each relaxed cell was searched for lower electronic states. A strained one starts from the unstrained structure and magnetic order, so another form may come lower under strain. Dipoles come from the stress less the perfect supercell's, averaged over the defect's own symmetry.", "known_error": "This kind missed its check against measurements. The main methods missed five measured migration volumes, all small, by 93% of their mean size on average. Only one was in a host with a gap, germanium, where r²SCAN has the right sign but over twice the size. No saddle's anisotropy was checked. A migration volume can depend on the supercell's size, mostly in oxides and Ge. In r²SCAN a larger supercell changed 13 of 77 migration volumes by over 10% and 0.5 Å³, with a median of 19% among those. Ten of them were among the 32 in oxides, and two among the five in Ge.", "definitions": "Strain and stress are positive in tension. The conventional cell's a lies along x and its b in the plane of x and y, and tensors are listed as xx, yy, zz, yz, xz and xy. The elastic dipole is minus the formation energy's slope in the strain, with the atoms' chemical potentials fixed. The relaxation volume is that energy's slope in the pressure, where 1 Å³ is 6.24 meV/GPa. It's the crystal's change of volume at a fixed number of sites. An atom's listed neighbours are only its nearest, and may leave out bonds that are over about a tenth longer. So these volumes and the series leave out the new site that a vacancy's atom may take elsewhere, which its formation volume and enthalpy would include. The barrier is the saddle's energy over the lowest form's, which needn't lie beside it, and leaves out the defect's formation. The migration dipole is the saddle's less the mean over the lowest form's orientations, and a positive migration volume means that pressure raises the barrier. Under biaxial strain the crystal is a film on the named plane with a free face, and under uniaxial stress a bar along the named direction with free sides, both by linear elasticity. Slopes are for the printed orientation under each equivalent plane or direction. The series takes at each sign the one that lowers the energy most, as if the defect could turn, and does so for the form and the saddle separately, so it gives the easiest copy of this hop, which needn't be enough for long-range travel. The barrier's slopes hold only while a strain splits the lowest form's orientations by less than kT.", "notes": ["Another saddle on the path lay within 0.15 eV of this one, and could become the highest under strain.", "Another path's top lay within 0.15 eV of this saddle, and could come lower under strain.", "This charge needn't be the stable one at a given Fermi level."], "host_crystal": {"space_group": "Ia-3", "a_b_c_Å": {"r²SCAN": [9.834, 9.834, 9.834], "HSE06": [9.825, 9.825, 9.825], "PBEsol": [9.788, 9.788, 9.788]}, "volume_per_atom_Å3": {"r²SCAN": 11.89, "HSE06": 11.85, "PBEsol": 11.72}, "bulk_modulus_GPa": {"r²SCAN": 182, "HSE06": 182, "PBEsol": 179}, "elastic_constants_in_r²SCAN_GPa": {"C11": 288, "C12": 129, "C44": 93}, "band_gap_eV": {"r²SCAN": 4.44, "HSE06": 5.71, "PBEsol": 3.86}, "gap_under_pressure_meV_per_GPa": {"r²SCAN": 8.3, "HSE06": 8.1, "PBEsol": 6.1}}, "lowest_form": {"charge": 0, "net_spin_μB": 0, "structure_in_r²SCAN": {"point_group_within_0.1_Å": "2", "in_words": "One C lies between the sites, with 1 Sc at 2.10 Å and 4 Sc at 2.43 to 2.49 Å. A site of O, which in the perfect crystal has 4 neighbours at a mean 2.12 Å, is empty, with 4 Sc at 2.07 to 2.28 Å from its middle. A second has the same distances.", "nearest_atoms_Å": ["C 0.29 0.00 0.00", "Sc 1.15 0.24 -2.33", "Sc 1.15 -0.24 2.33", "Sc 1.13 -2.28 -0.16", "Sc 1.13 2.28 0.16", "Sc -1.81 0.00 0.00", "Sc -1.38 2.54 -2.17", "Sc -1.38 -2.54 2.17"]}, "Bader_charges_and_volumes_in_r²SCAN": "C -2.18 e and 23.2 Å³; the perfect host's O -1.40 e and 14.1 Å³; the perfect host's Sc +2.10 e and 8.6 Å³", "elastic_dipole_eV": {"r²SCAN": [6.8, -3.6, -4.4, 6.0, 0.0, 0.0], "HSE06": [7.0, -3.8, -4.7, 6.0, 0.0, 0.0], "PBEsol": [5.7, -3.8, -4.5, 5.5, 0.0, 0.0]}, "relaxation_volume_Å3": {"r²SCAN": -0.4, "HSE06": -0.4, "PBEsol": -0.8}}, "saddle": {"charge": 0, "net_spin_μB": 0, "structure_in_r²SCAN": {"point_group_within_0.1_Å": "1", "in_words": "One C has 4 Sc at 2.03 to 2.10 Å, and lies on a site of O, which in the perfect crystal has 4 neighbours at a mean 2.12 Å. One O lies between the sites, with 2 Sc at 1.93 to 1.98 Å and 1 Sc at 2.58 Å. A site of O, which in the perfect crystal has 4 neighbours at a mean 2.12 Å, is empty, with 4 Sc at 2.16 to 2.38 Å from its middle. A site of O, which in the perfect crystal has 4 neighbours at a mean 2.12 Å, is empty, with 4 Sc at 2.18 to 2.30 Å from its middle.", "nearest_atoms_Å": ["C 1.95 1.07 -0.19", "O -0.81 -0.20 0.24", "Sc -1.85 -0.34 -1.37", "Sc 0.99 -0.34 1.04", "Sc 0.54 2.06 -1.27", "Sc 3.20 -0.29 -1.15", "Sc 3.27 1.77 1.27", "Sc -1.74 -2.35 1.34", "Sc -1.75 2.46 1.35", "Sc 1.30 -2.93 -1.30"]}, "Bader_charges_and_volumes_in_r²SCAN": "C -1.96 e and 19.0 Å³; O -1.40 e and 17.3 Å³", "elastic_dipole_eV": {"r²SCAN": [15.6, 7.2, 16.0, -2.2, 3.8, -1.9], "HSE06": [15.9, 7.7, 16.2, -2.1, 3.5, -2.1], "PBEsol": [14.6, 6.5, 15.2, -1.9, 3.7, -1.8]}, "relaxation_volume_Å3": {"r²SCAN": 11.4, "HSE06": 11.6, "PBEsol": 10.8}}, "hop": {"largest_moves_between_its_ends": "O by (-0.5, 2.5, 0.4) Å", "barrier_eV": {"r²SCAN": 2.44, "HSE06": 2.46, "PBEsol": 2.3}, "migration_dipole_eV": {"r²SCAN": [16.0, 7.6, 16.5, -2.2, 3.8, -1.9], "HSE06": [16.4, 8.2, 16.7, -2.1, 3.5, -2.1], "PBEsol": [15.5, 7.4, 16.1, -1.9, 3.7, -1.8]}, "migration_volume_Å3": {"r²SCAN": 11.7, "HSE06": 12.1, "PBEsol": 11.6}, "slopes_of_the_barrier": {"meV_per_%_of_biaxial_strain": {"(0 0 1)": {"r²SCAN": -88, "HSE06": -100, "PBEsol": -81}, "(0 1 0)": {"r²SCAN": -256, "HSE06": -259, "PBEsol": -248}, "(1 0 0)": {"r²SCAN": -97, "HSE06": -106, "PBEsol": -92}}, "meV_per_%_of_strain_under_uniaxial_stress": {"[1 1 0], [0 1 1]": {"r²SCAN": -10, "HSE06": -13, "PBEsol": -10}, "[1 -1 0]": {"r²SCAN": -57, "HSE06": -64, "PBEsol": -52}, "[1 0 -1]": {"r²SCAN": -50, "HSE06": -55, "PBEsol": -48}, "[1 0 1]": {"r²SCAN": -144, "HSE06": -142, "PBEsol": -140}, "[0 1 -1]": {"r²SCAN": -64, "HSE06": -66, "PBEsol": -59}}}, "classical_rates_with_an_assumed_prefactor_of_1e13_per_s": {"at_400_°C": {"log10_of_hops_per_s": {"r²SCAN": -5.2, "HSE06": -5.4, "PBEsol": -4.2}, "factor_at_1_GPa_of_pressure": {"r²SCAN": 0.28, "HSE06": 0.27, "PBEsol": 0.29}, "range_of_the_methods_in_decades": 1.2}}}, "agreement_of_the_methods": "Each of the defect's volumes and slopes has 3 methods. Of the 11 that aren't close to zero, they agree on every sign, and their range is a median 11% of the largest size.", "series_in_r²SCAN": {"hydrostatic_pressure": {"volume_change_%": [-1.5, 0.0, 1.5], "pressure_GPa": [2.83, 0.0, -2.64], "lowest_form": {"change_in_formation_energy_meV": [-11, 0, 2], "mean_distance_from_C_to_its_1_nearest_Sc_Å": [2.094, 2.103, 2.113], "mean_distance_from_an_empty_site_of_O_to_its_neighbours_Å": [2.141, 2.155, 2.168]}, "saddle": {"change_in_formation_energy_meV": [190, 0, -199], "mean_distance_from_C_to_its_4_nearest_Sc_Å": [2.069, 2.077, 2.084], "mean_distance_from_an_empty_site_of_O_to_its_neighbours_less_any_that_has_left_its_site_Å": [2.26, 2.276, 2.292]}, "barrier_eV": [2.637, 2.437, 2.236]}, "biaxial_strain_on_(0 0 1)_unless_another_is_named": {"strain_%": [-2.0, -1.0, 0.0, 1.0, 2.0], "stress_GPa": [-6.42, -3.11, 0.0, 2.92, 5.64], "volume_change_per_unit_strain": 1.1, "lowest_form": {"plane": ["(1 0 0)", "(1 0 0)", null, "(0 0 1)", "(0 0 1)"], "change_in_formation_energy_meV": [-322, -152, 0, -83, -188], "mean_distance_from_C_to_its_1_nearest_Sc_Å": [2.109, 2.106, 2.103, 2.116, 2.129], "mean_distance_from_an_empty_site_of_O_to_its_neighbours_Å": [2.141, 2.147, 2.155, 2.165, 2.177]}, "saddle": {"plane": ["(0 0 1)", "(0 0 1)", null, "(0 1 0)", "(0 1 0)"], "change_in_formation_energy_meV": [107, 69, 0, -262, -543], "mean_distance_from_C_to_its_4_nearest_Sc_Å": [2.065, 2.071, 2.077, 2.084, 2.091], "mean_distance_from_an_empty_site_of_O_to_its_neighbours_less_any_that_has_left_its_site_Å": [2.25, 2.263, 2.276, 2.287, 2.297]}, "barrier_eV": [2.866, 2.658, 2.437, 2.258, 2.082]}, "uniaxial_stress_along_[1 1 0]_unless_another_is_named": {"strain_%": [-1.0, 0.0, 1.0], "stress_GPa": [-2.34, 0.0, 2.25], "volume_change_per_unit_strain": 0.42, "lowest_form": {"direction": ["[0 1 -1]", null, "[1 1 0]"], "change_in_formation_energy_meV": [-132, 0, -32], "mean_distance_from_C_to_its_1_nearest_Sc_Å": [2.104, 2.103, 2.109], "mean_distance_from_an_empty_site_of_O_to_its_neighbours_Å": [2.151, 2.155, 2.159]}, "saddle": {"direction": ["[1 1 0]", null, "[1 0 1]"], "change_in_formation_energy_meV": [3, 0, -145], "mean_distance_from_C_to_its_4_nearest_Sc_Å": [2.076, 2.077, 2.082], "mean_distance_from_an_empty_site_of_O_to_its_neighbours_less_any_that_has_left_its_site_Å": [2.275, 2.276, 2.277]}, "barrier_eV": [2.573, 2.437, 2.324]}}, "run_times": ["r²SCAN relaxation and search for lower states of the perfect supercell, in the DFT code (160 atoms): 311 s on 8 vCPUs (AMD EPYC).", "r²SCAN relaxation and search for lower states, in the DFT code (159 atoms): 435 s on 8 vCPUs (Intel Xeon).", "r²SCAN relaxations and searches for lower states under strain of the perfect supercell, in the DFT code, 7 runs (160 atoms): 413 to 1,122 s each on 8 vCPUs (AMD EPYC).", "r²SCAN relaxations and searches for lower states under strain, in the DFT code (159 atoms): 4,188 s on 8 vCPUs (Intel Xeon).", "r²SCAN saddle search and search for lower states, in the DFT code (159 atoms): 885 s on 8 vCPUs (AMD EPYC).", "r²SCAN saddle searches and searches for lower states under strain, in the DFT code (159 atoms): 4,266 s on 8 vCPUs (Intel Xeon).", "HSE06 relaxation and search for lower states of the perfect supercell, in the DFT code (160 atoms): 33 s on one H200.", "HSE06 relaxation and search for lower states, in the DFT code (159 atoms): 2,164 s on 16 vCPUs (AMD EPYC 9755).", "HSE06 saddle search and search for lower states, in the DFT code (159 atoms): 1,885 s on 16 vCPUs (Intel Xeon).", "PBEsol relaxation and search for lower states of the perfect supercell, in the DFT code (160 atoms): 114 s on 8 vCPUs (AMD EPYC).", "PBEsol relaxation and search for lower states, in the DFT code (159 atoms): 213 s on 8 vCPUs (Intel Xeon).", "PBEsol saddle search and search for lower states, in the DFT code (159 atoms): 371 s on 8 vCPUs (Intel Xeon)."]}